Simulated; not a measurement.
{"formula": "MoBr3", "space_group": "Pmmn", "property": "relaxed structure and ground state", "method": {"name": "PBE", "program": "VASP 6.6.1", "in_general": "The crystal is relaxed with density functional theory in VASP, a plane-wave PAW code, using PBE, a GGA functional, with spin. DFT starts from a learned potential's guess (PET-MAD or PET-OMat) where that lies near the starting structure, and from the starting structure too where the guess goes far. A few collinear magnetic orders are tried wherever a moment survives, and the relaxation keeps the starting symmetry unless such an order lowers it. All this is at 0 K, for perfectly ordered crystals, without zero-point energy, spin–orbit coupling, a Hubbard U or long-range dispersion forces. VASP gives the energies, forces and stresses, and our own optimiser moves the atoms and the cell, with the stress corrected for the finite cutoff."}, "caution": "Some of these results are doubtful; see the notes after them.", "values": {"volume_Å3_per_atom": 37.31, "density_g_per_cm3": 3.73, "formation_energy_eV_per_atom": -0.6, "band_gap_eV": 1.43, "least_direct_gap_eV": 1.52, "magnetic_order": "antiferromagnetic", "net_spin_moment_μB_per_formula_unit": 0.0, "largest_atomic_spin_moment_μB": 1.61}, "structure": {"origin_choice": 2, "cell": {"a": 6.128, "b": 12.925, "c": 7.538}, "sites": [["Mo", "4f", 0.024, 0.25, 0.2442], ["Br", "2a", 0.25, 0.25, 0.9562], ["Br", "2b", 0.25, 0.75, 0.4883], ["Br", "4e", 0.25, 0.1045, 0.3883], ["Br", "4e", 0.25, 0.615, 0.8893]], "relaxed_in": "PBE", "starting_structure": "a measured one from the Crystallography Open Database", "before_relaxation": {"space_group": "Pmmn", "origin_choice": 2, "cell": {"a": 6.077, "b": 11.442, "c": 6.605}, "sites": [["Mo", "4f", 0.0135, 0.25, 0.2461], ["Br", "2a", 0.25, 0.25, 0.9273], ["Br", "2b", 0.25, 0.75, 0.4427], ["Br", "4e", 0.25, 0.0896, 0.4069], ["Br", "4e", 0.25, 0.5955, 0.9082]]}}, "measured": ["Measured at 298 K: a = 6.077 Å, b = 11.442 Å and c = 6.605 Å (Merlino et al., Chemistry of Materials, 2004; COD 4000455). The relaxed volume is 30.0% larger. In the measured cell, the relaxed fractional coordinates put the farthest atom 0.30 Å from its measured place. One Mo atom's nearest Mo in the measured crystal lies at 2.87 Å, and in the relaxed one those two lie 2.77 Å apart. Either the calculation or the measurement may be at fault, since published coordinates are often much less sure than the cell."], "notes_on_the_results": {"notes": ["Relaxed MoBr₃: space group Pmmn, 16 atoms in the primitive cell, 37.31 Å³ per atom, 3.73 g/cm³", "Neighbours: Mo has 6 Br (3 at 2.58 and 3 at 2.62 Å) and 1 Mo at 2.77 Å [MoBr₆ octahedron, angles 83 to 94°]. Br1 has 2 Mo at 2.58 Å (65° apart). Br2 has 2 Mo at 2.62 Å (80° apart). Br3 has 2 Mo at 2.58 Å (65° apart). Br4 has 2 Mo at 2.62 Å (80° apart).", "The strongest bonds, judged by their lengths, form chains, and the shortest contact between those is Br–Br at 4.42 Å.", "DFT ends in this structure both from the starting structure and from a learned potential's guess.", "Formation energy: −0.600 eV per atom, from bcc Mo (space group Im-3m) and solid Br₂ (space group Cmce).", "Magnetism: antiferromagnetic, with no net moment. Spins are opposed in all of the Mo–Mo pairs at 2.77 Å and in all at 3.36 Å. The spins form alternating (110) layers, 2.5 to 3.0 Å apart. The moments within atomic spheres, whose radii are about 0.4 of each atom's shortest bond and so grow with it, are Mo ±1.61 μB.", "This is the lowest state found from 23 collinear starts. On the structure relaxed from parallel spins, rougher runs with fewer k-points give the states these energies in meV per Mo, by the share of Mo–Mo pairs that are opposed: all at 2.79 Å, none at 7.47 Å and all at 7.54 Å, −63; all at 2.79 Å, half at 7.47 Å and none at 7.54 Å, −63; all at 2.79 Å, all at 7.47 Å and all at 7.54 Å, −63; this order (all at 2.79 Å, all at 7.47 Å and none at 7.54 Å), −63; parallel, 0. With each relaxed and with the full k-points, this state lies 66 meV per Mo below parallel spins. The order that is lowest in the list has no final run to set against this one, so the pattern of the opposed spins is in doubt. The list leaves out further states, from −62 up.", "Band gap (PBE): 1.43 eV, indirect, from the zone-boundary point k = (0, 0.5, 0.5) to the zone-boundary point k = (0.5, 0.5, 0). The least direct gap is 1.52 eV, at the zone-boundary point k = (0.5, 0.5, 0). Here k is in the reciprocal axes of the conventional cell."], "on_the_method": {"caveats": ["The order that is lowest in the list has no final run to set against this one, so the pattern of the opposed spins is in doubt.", "Its layers, chains or molecules are all but unbound in this functional, so its volume probably depends on where the relaxation stopped."]}}, "run_times": {"this_calculation": ["VASP, PBE single point, 69 runs: from 28 s (16 atoms, 24 k-points, light settings) to 21 min (16 atoms, 8 k-points, spin-polarised, light settings) on 32 vCPUs, summing to 3.3 h.", "The learned potential PET-OMat, finite-difference Hessian to precondition DFT's relaxation, 22 runs: from 8 s (16 atoms) to 11 s (32 atoms) on 4 vCPUs (Intel Xeon), summing to 3.3 min.", "VASP, PBE relaxation, 22 runs: from 2.8 min (16 atoms, 8 k-points, spin-polarised, 4 steps) to 54 min (32 atoms, 12 k-points, spin-polarised, 10 steps) on 32 vCPUs, summing to 4.4 h.", "VASP, PBE single point with band energies (16 atoms, 36 k-points, bands at 89 k-points, spin-polarised): 8.1 min on 32 vCPUs (AMD EPYC).", "Together these used 251 vCPU-hours."]}}